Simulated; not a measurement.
{"material": "amorphous Al₀.₇Ta₀.₃O₁.₈ on 4H-SiC", "family": "amorphous insulators on GaN and silicon carbide", "design": {"channel": "4H-SiC", "host": "Al", "guest": "Ta", "share": 0.3, "nitrogen": 0}, "what": "one cell of amorphous Al₀.₇Ta₀.₃O₁.₈", "formula": "Al28Ta12O72", "method": "Quenched from the melt with the learned potential PET-MAD, which also gave the vibrations, and relaxed with its cell in r²SCAN (our DFT code). The gap with vibrations is from one snapshot, so its difference from the gap at rest is noisy. A gap is at Γ. It passes over one filled level for every 20 anions, and up to as many empty ones that are spread over fewer than ten atoms. The number of empty levels that are passed over is 4 in r²SCAN, 4 in HSE06, and in dielectric-dependent PBE0 4 at rest and 3 in the snapshot. So those four gaps may not all end on the same level. With 3 empty levels passed over in each, and the same filled ones, the gaps would be 4.39, 5.59, 7.04 and 6.62 eV. Our DFT code is version 0.2.0, and VASP is version 6.6.1, in our patched build r10. PET-MAD gives forces in two ways, as the gradient of its energy and by a quicker direct prediction, which needn't agree with it. This cell was quenched with the gradient, and the glasses in the method's own check against measurements with the direct forces. The optical permittivity is from r²SCAN in VASP.", "check_against_measurements": {"summary": "Barriers for holes were compared with 18 photoemission values from three groups, mostly of simple oxides on GaN. A change of insulator within one group's values was 0.63 eV off, against 1.03 eV for predicting no change, but among the metal oxides alone it was hardly better than predicting no change. Barriers for electrons failed the same check (1.6 eV off, no better than no change), and oxynitrides, the interface's own dipole and the other properties are unchecked.", "properties": {"barrier for holes": {"bar": "missed, with an error in a change of 0.63 eV, where 0.5 was allowed and predicting no change gives 1.03", "least_change_taken_as_resolved": "0.65 eV"}}, "failed": {"barrier for electrons": "an error in a change of 1.63 eV, against a bar of 0.50 and 1.60 for predicting no change"}}, "known_limit": "Against 12 measured cases on GaN and SiC, ten of this method's conduction edges were within about 0.8 eV, as often high as low. MgO's was about 3 eV too low, and that of an oxide of Al and Ti 1.5 eV too high. So a change in the barrier for electrons between insulators was no better than predicting none.", "caveats": ["By our own rule, a cell is partly crystallised if its cations' strongest Bragg peak is over half a perfect crystal's. Glassy ones have 0.15 to 0.4 of it, and some lie between.", "The hybrid's gaps of these glasses can miss those of real films by about 2 eV either way. Silica's is 9.9 eV against a measured 8.9 (Afanas'ev and Stesmans, 2000), and MgO's barriers on GaN are 2.3 eV for holes and 0.1 for electrons, against a measured 1.2 and 2.8 (Supardan and colleagues, 2019)."], "quench_ps": 13.8, "partly_crystallised": false, "density_g_cm3": 4.805, "optical_permittivity_zz": 3.159, "gap_ev": {"r2scan": 4.548, "hse06": 5.716, "dielectric_dependent_pbe0": 7.146, "dielectric_dependent_pbe0_with_vibrations": 6.621}, "cations": {"Al": {"anions_around": 4.393, "median_bond_angstrom": 1.8}, "Ta": {"anions_around": 5.833, "median_bond_angstrom": 1.989}}, "largest_force_left_ev_angstrom": 0.052, "structure_from_learned_potential": {"lattice_angstrom": [[11.262, 0.0, 0.0], [0.0, 11.262, 0.0], [0.0, 0.0, 11.262]], "sites_fractional": [["O", 0.4558, 0.4413, 0.4354], ["Al", 0.864, 0.9641, 0.9966], ["Al", 0.6687, 0.214, 0.252], ["Al", 0.1608, 0.3354, 0.3026], ["Al", 0.9497, 0.1558, 0.2077], ["O", 0.4365, 0.4439, 0.1951], ["O", 0.5502, 0.0689, 0.681], ["O", 0.2601, 0.1377, 0.037], ["Al", 0.7927, 0.2863, 0.8531], ["O", 0.3499, 0.8359, 0.0582], ["O", 0.372, 0.6595, 0.4463], ["Ta", 0.9562, 0.0567, 0.7089], ["Al", 0.5341, 0.3355, 0.8569], ["O", 0.0337, 0.3634, 0.3976], ["O", 0.8714, 0.367, 0.9598], ["O", 0.2398, 0.4558, 0.3872], ["O", 0.2684, 0.6444, 0.2095], ["O", 0.934, 0.7486, 0.2877], ["O", 0.7864, 0.8938, 0.3936], ["Al", 0.2651, 0.8004, 0.1908], ["Ta", 0.3635, 0.5501, 0.3045], ["Ta", 0.8152, 0.7918, 0.7641], ["Al", 0.7838, 0.7296, 0.3762], ["Al", 0.4221, 0.7512, 0.9443], ["O", 0.5577, 0.8719, 0.2358], ["O", 0.2502, 0.7472, 0.6501], ["Ta", 0.7762, 0.4856, 0.6174], ["O", 0.1141, 0.5235, 0.9384], ["O", 0.6629, 0.3383, 0.1504], ["Al", 0.616, 0.0929, 0.9959], ["O", 0.642, 0.7317, 0.4491], ["Al", 0.1964, 0.992, 0.746], ["O", 0.9019, 0.8138, 0.0404], ["O", 0.3459, 0.1728, 0.7924], ["O", 0.3381, 0.848, 0.3221], ["O", 0.5045, 0.9937, 0.4093], ["Ta", 0.546, 0.1117, 0.5207], ["O", 0.3309, 0.5178, 0.6259], ["Ta", 0.8478, 0.0349, 0.4418], ["O", 0.7138, 0.9808, 0.9789], ["Al", 0.9715, 0.5058, 0.4426], ["O", 0.8757, 0.9589, 0.5928], ["Al", 0.5877, 0.7363, 0.1712], ["Al", 0.6152, 0.7347, 0.605], ["O", 0.9756, 0.017, 0.329], ["O", 0.967, 0.154, 0.5526], ["O", 0.5207, 0.6145, 0.6481], ["O", 0.4727, 0.8136, 0.5669], ["Al", 0.2482, 0.145, 0.1934], ["Al", 0.3357, 0.9976, 0.0231], ["O", 0.6846, 0.8503, 0.6873], ["O", 0.8608, 0.1703, 0.7796], ["O", 0.132, 0.8719, 0.194], ["O", 0.1221, 0.5648, 0.6924], ["O", 0.5528, 0.2186, 0.3604], ["Al", 0.0327, 0.2938, 0.5435], ["O", 0.1818, 0.3298, 0.5906], ["O", 0.5545, 0.6954, 0.0234], ["O", 0.9833, 0.5595, 0.1198], ["O", 0.7311, 0.7109, 0.2238], ["O", 0.2724, 0.3754, 0.8108], ["O", 0.3037, 0.2492, 0.3016], ["O", 0.7077, 0.1234, 0.5073], ["O", 0.1252, 0.2898, 0.9564], ["O", 0.6474, 0.4277, 0.5442], ["O", 0.1624, 0.4057, 0.1642], ["O", 0.7562, 0.6892, 0.8791], ["Al", 0.4953, 0.4679, 0.5901], ["Al", 0.33, 0.2861, 0.6804], ["Al", 0.2796, 0.2472, 0.9233], ["O", 0.0789, 0.8299, 0.4592], ["O", 0.104, 0.1172, 0.7541], ["O", 0.0823, 0.9059, 0.6882], ["O", 0.4995, 0.662, 0.2744], ["O", 0.4739, 0.0433, 0.9513], ["O", 0.3235, 0.9869, 0.6566], ["Al", 0.4197, 0.2982, 0.3929], ["Ta", 0.8826, 0.6857, 0.1372], ["Al", 0.0383, 0.8711, 0.3131], ["Ta", 0.2235, 0.5344, 0.8179], ["O", 0.9474, 0.7246, 0.687], ["O", 0.745, 0.6433, 0.6532], ["O", 0.5833, 0.4626, 0.9478], ["O", 0.9252, 0.0755, 0.0792], ["O", 0.8081, 0.1617, 0.3006], ["O", 0.3405, 0.6356, 0.8802], ["O", 0.2754, 0.9621, 0.8769], ["O", 0.9241, 0.3249, 0.1662], ["O", 0.0892, 0.5954, 0.4868], ["O", 0.3599, 0.0328, 0.1883], ["Al", 0.5021, 0.0148, 0.2439], ["Al", 0.3813, 0.6796, 0.6055], ["Al", 0.6641, 0.5963, 0.9618], ["Ta", 0.4321, 0.9924, 0.7808], ["O", 0.43, 0.3068, 0.9782], ["O", 0.894, 0.9329, 0.8336], ["O", 0.7499, 0.4045, 0.7591], ["O", 0.9303, 0.4158, 0.5782], ["O", 0.7626, 0.553, 0.0766], ["O", 0.6487, 0.2296, 0.9056], ["Al", 0.198, 0.489, 0.5457], ["Al", 0.5201, 0.3889, 0.0803], ["O", 0.4818, 0.3587, 0.7113], ["O", 0.5948, 0.1109, 0.157], ["Al", 0.8017, 0.3986, 0.097], ["Ta", 0.093, 0.7492, 0.6007], ["Ta", 0.4749, 0.7986, 0.3947], ["Ta", 0.0499, 0.4008, 0.0462], ["O", 0.8387, 0.583, 0.4342], ["O", 0.1048, 0.1889, 0.2406], ["O", 0.4094, 0.2243, 0.5383], ["O", 0.4724, 0.8372, 0.8241]]}, "structure_after_r2scan": {"lattice_angstrom": [[11.474, 0.081, 0.015], [0.081, 11.023, 0.131], [0.015, 0.131, 11.147]], "sites_fractional": [["O", 0.4655, 0.443, 0.4287], ["Al", 0.86, 0.9646, 0.9962], ["Al", 0.6694, 0.2156, 0.2489], ["Al", 0.1605, 0.3316, 0.2989], ["Al", 0.9496, 0.1557, 0.2072], ["O", 0.4354, 0.4385, 0.1952], ["O", 0.5449, 0.0711, 0.6819], ["O", 0.2605, 0.1406, 0.0358], ["Al", 0.7943, 0.2901, 0.8552], ["O", 0.3531, 0.836, 0.0637], ["O", 0.3668, 0.6588, 0.448], ["Ta", 0.9553, 0.0557, 0.7141], ["Al", 0.5404, 0.3399, 0.8565], ["O", 0.0386, 0.3628, 0.3972], ["O", 0.8739, 0.3728, 0.958], ["O", 0.2494, 0.4449, 0.3853], ["O", 0.2653, 0.6455, 0.2111], ["O", 0.9316, 0.7518, 0.2944], ["O", 0.7818, 0.895, 0.403], ["Al", 0.2638, 0.8045, 0.1939], ["Ta", 0.3661, 0.5515, 0.3033], ["Ta", 0.8118, 0.7977, 0.7474], ["Al", 0.7776, 0.7318, 0.3802], ["Al", 0.4241, 0.7494, 0.95], ["O", 0.5554, 0.879, 0.2411], ["O", 0.2523, 0.7185, 0.6824], ["Ta", 0.7777, 0.4869, 0.6098], ["O", 0.1159, 0.5343, 0.9292], ["O", 0.6666, 0.3448, 0.1495], ["Al", 0.6156, 0.0904, 0.9928], ["O", 0.6347, 0.7314, 0.4489], ["Al", 0.1941, 0.9821, 0.7513], ["O", 0.9075, 0.8153, 0.0418], ["O", 0.3413, 0.1758, 0.7894], ["O", 0.3344, 0.8527, 0.325], ["O", 0.5012, 0.994, 0.4165], ["Ta", 0.5442, 0.1173, 0.5208], ["O", 0.3314, 0.5006, 0.6196], ["Ta", 0.8446, 0.0371, 0.4462], ["O", 0.7121, 0.9745, 0.9805], ["Al", 0.9733, 0.5062, 0.4408], ["O", 0.8742, 0.9518, 0.6017], ["Al", 0.5896, 0.7435, 0.1737], ["Al", 0.607, 0.7336, 0.6065], ["O", 0.9699, 0.0157, 0.3329], ["O", 0.9641, 0.1501, 0.5526], ["O", 0.5186, 0.6057, 0.6482], ["O", 0.4642, 0.8099, 0.5711], ["Al", 0.2457, 0.1403, 0.1934], ["Al", 0.3417, 0.0005, 0.0249], ["O", 0.6758, 0.8549, 0.6806], ["O", 0.8647, 0.1744, 0.7821], ["O", 0.1326, 0.8785, 0.1998], ["O", 0.1166, 0.5546, 0.6821], ["O", 0.5449, 0.2141, 0.3488], ["Al", 0.0342, 0.2902, 0.5455], ["O", 0.1793, 0.3227, 0.5927], ["O", 0.5596, 0.7011, 0.0258], ["O", 0.9839, 0.561, 0.1219], ["O", 0.7305, 0.7155, 0.2268], ["O", 0.279, 0.3864, 0.8132], ["O", 0.2994, 0.2421, 0.3007], ["O", 0.7042, 0.127, 0.5076], ["O", 0.1266, 0.2944, 0.9472], ["O", 0.6538, 0.4222, 0.5388], ["O", 0.1599, 0.4044, 0.1579], ["O", 0.7576, 0.6989, 0.8724], ["Al", 0.5035, 0.4597, 0.5839], ["Al", 0.3317, 0.2979, 0.6789], ["Al", 0.2826, 0.2533, 0.9214], ["O", 0.0861, 0.8268, 0.4663], ["O", 0.1013, 0.1091, 0.7562], ["O", 0.0851, 0.8883, 0.7012], ["O", 0.4964, 0.6653, 0.2722], ["O", 0.4753, 0.0436, 0.9495], ["O", 0.3163, 0.9818, 0.6572], ["Al", 0.414, 0.3027, 0.383], ["Ta", 0.8829, 0.688, 0.1424], ["Al", 0.0392, 0.8691, 0.3195], ["Ta", 0.2285, 0.5488, 0.8106], ["O", 0.941, 0.7161, 0.6698], ["O", 0.7396, 0.6462, 0.649], ["O", 0.5879, 0.4689, 0.946], ["O", 0.9186, 0.0781, 0.0776], ["O", 0.8064, 0.1633, 0.3016], ["O", 0.3461, 0.6285, 0.8959], ["O", 0.2769, 0.9613, 0.8817], ["O", 0.9267, 0.3244, 0.1658], ["O", 0.0935, 0.592, 0.4756], ["O", 0.3654, 0.0359, 0.1882], ["Al", 0.5035, 0.0279, 0.2494], ["Al", 0.3799, 0.6712, 0.6077], ["Al", 0.6687, 0.6043, 0.96], ["Ta", 0.4259, 0.9933, 0.779], ["O", 0.4366, 0.3087, 0.9761], ["O", 0.8907, 0.9311, 0.8339], ["O", 0.7506, 0.4082, 0.7567], ["O", 0.9308, 0.4128, 0.5771], ["O", 0.7663, 0.559, 0.0762], ["O", 0.6538, 0.2305, 0.9059], ["Al", 0.1973, 0.4815, 0.5407], ["Al", 0.5232, 0.3917, 0.0787], ["O", 0.4891, 0.3538, 0.71], ["O", 0.5987, 0.1134, 0.1529], ["Al", 0.8059, 0.4017, 0.0978], ["Ta", 0.0935, 0.7366, 0.6085], ["Ta", 0.4699, 0.8021, 0.3959], ["Ta", 0.0508, 0.4051, 0.0375], ["O", 0.8386, 0.5823, 0.437], ["O", 0.1036, 0.1835, 0.2392], ["O", 0.4098, 0.2324, 0.5348], ["O", 0.4706, 0.8347, 0.8242]]}, "run_times": ["r²SCAN and HSE06 on the channel's crystal in our DFT code (8 atoms): 8 s on 16 vCPUs (Intel Xeon).", "melt and quench of the insulator on the channel with PET-MAD, 10 runs (292 atoms): 1,014 to 2,897 s each on 16 vCPUs (AMD EPYC, Intel Xeon).", "r²SCAN relaxation of the stack in our DFT code, 10 runs (388 atoms): 188 to 402 s each on 16 vCPUs (AMD EPYC, Intel Xeon).", "melt, quench and vibrations of the glass with PET-MAD, on its energy's gradient, 6 runs (112 atoms): 3,404 to 3,529 s each on 4 vCPUs (AMD EPYC).", "r²SCAN relaxation of the glass in our DFT code, 6 runs (112 atoms): 133 to 341 s each on 16 vCPUs (AMD EPYC, Intel Xeon).", "levels of the glass in our DFT code, once with HSE06 and twice with dielectric-dependent PBE0, 6 runs (112 atoms): 190 to 817 s each on 16 vCPUs (AMD EPYC, Intel Xeon)."]}